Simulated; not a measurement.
{"formula": "Y4CoSn8", "space_group": "Pmm2", "property": "Mössbauer parameters", "of": {"nucleus": "119Sn"}, "method": {"name": "r²SCAN", "program": "dft", "known_error": "In our tests its isomer shifts missed 27 measured ones by 0.12 mm/s on average, and its splittings were typically a quarter off, and too large for tin(II)."}, "notes": ["The parameters are for atoms at rest. Velocities are for the γ ray of 23.87 keV. The splitting has the sign of eQVzz, for the excited level's tabulated quadrupole moment Q of −132 mb (Stone, IAEA, INDC(NDS)-0833, 2021). A site's number counts its element's sites in the structure's order.", "The hyperfine field rests on the calculated magnetic order, leaves out its orbital and dipolar parts, and isn't given as a value. At Sb in Pd₂MnSb it was 15% too large (Phys. Rev. C 13, OSTI 7362589).", "The isomer shift is against CaSnO₃ or SnO₂, from the density at the nucleus by a straight line that is fitted to the measured shifts of 27 sites. How well it ranks similar crystals hasn't been tested.", "Spin–orbit coupling is left out, which can move the gradients at and beside Sn. In our tests it moved some heavy elements' by next to nothing, and Bi's in Bi₂Se₃ by over half.", "The gradients are those of the magnetic state, whose order, uneven filling of the orbitals or slight distortion can give a site a gradient or an asymmetry that the structure's symmetry forbids.", "Where the asymmetry is near 1, the signs and Vzz's axis say little.", "The remaining notes are on the crystal's structure and ground state.", "r²SCAN puts the magnetic metals Cr, Fe and Co too low in energy beside many of their compounds, so one that has been made can seem unstable, most of all where that element is among its competing phases.", "r²SCAN can give a metal moments that are too large, or that the real one lacks, and can choose the wrong order."], "structure": {"cell": {"a": 4.373, "b": 4.412, "c": 16.824}, "sites": [["Y", "1a", 0, 0, 0], ["Y", "1b", 0, 0.5, 0.4954], ["Y", "1c", 0.5, 0, 0.2004], ["Y", "1d", 0.5, 0.5, 0.7053], ["Co", "1a", 0, 0, 0.7913], ["Sn", "1a", 0, 0, 0.3486], ["Sn", "1a", 0, 0, 0.646], ["Sn", "1b", 0, 0.5, 0.1619], ["Sn", "1b", 0, 0.5, 0.8607], ["Sn", "1c", 0.5, 0, 0.5302], ["Sn", "1c", 0.5, 0, 0.8608], ["Sn", "1d", 0.5, 0.5, 0.0416], ["Sn", "1d", 0.5, 0.5, 0.346]], "relaxed_in": "r²SCAN", "starting_structure": "a calculated one from the Alexandria database"}, "values": {"sites": {"Sn1": {"isomer_shift_mm_per_s": 2.19, "quadrupole_splitting_mm_per_s": 1.17, "Vzz_1e21_V_per_m2": -14.1, "asymmetry": 0.08, "Vzz_axis": "along c", "contact_hyperfine_field_T": null}, "Sn2": {"isomer_shift_mm_per_s": 1.81, "quadrupole_splitting_mm_per_s": -0.57, "Vzz_1e21_V_per_m2": 6.71, "asymmetry": 0.33, "Vzz_axis": "along a", "contact_hyperfine_field_T": null}, "Sn3": {"isomer_shift_mm_per_s": 2.2, "quadrupole_splitting_mm_per_s": -1.73, "Vzz_1e21_V_per_m2": 18.8, "asymmetry": 0.83, "Vzz_axis": "along c", "contact_hyperfine_field_T": null}, "Sn4": {"isomer_shift_mm_per_s": 1.91, "quadrupole_splitting_mm_per_s": -2.02, "Vzz_1e21_V_per_m2": 24.2, "asymmetry": 0.18, "Vzz_axis": "along a", "contact_hyperfine_field_T": null}, "Sn5": {"isomer_shift_mm_per_s": 2.22, "quadrupole_splitting_mm_per_s": 1.72, "Vzz_1e21_V_per_m2": 18.0, "asymmetry": 1.0, "contact_hyperfine_field_T": null}, "Sn6": {"isomer_shift_mm_per_s": 1.91, "quadrupole_splitting_mm_per_s": -2.14, "Vzz_1e21_V_per_m2": 25.8, "asymmetry": 0.07, "Vzz_axis": "along b", "contact_hyperfine_field_T": null}, "Sn7": {"isomer_shift_mm_per_s": 2.14, "quadrupole_splitting_mm_per_s": -1.55, "Vzz_1e21_V_per_m2": 16.9, "asymmetry": 0.8, "Vzz_axis": "along c", "contact_hyperfine_field_T": null}, "Sn8": {"isomer_shift_mm_per_s": 2.19, "quadrupole_splitting_mm_per_s": 1.35, "Vzz_1e21_V_per_m2": -16.3, "asymmetry": 0.01, "Vzz_axis": "along c", "contact_hyperfine_field_T": null}}, "mean_isomer_shift_mm_per_s": 2.07}, "ground_state": {"method": "r²SCAN", "program": "dft", "energy_above_hull_meV_per_atom": 27, "magnetic_order": "antiferromagnetic"}, "notes_on_the_results": {"notes": ["At Sn1, a coarser mesh of k-points changes the quadrupole splitting by 0.08 mm/s.", "At Sn1 the calculation gives a contact hyperfine field of size 0.4 T.", "At Sn2 the calculation gives a contact hyperfine field of size 1.4 T.", "At Sn3 the calculation gives a contact hyperfine field of zero.", "At Sn4 the calculation gives a contact hyperfine field of zero.", "At Sn5 the asymmetry is so near 1 that the quadrupole splitting and Vzz have no sign.", "At Sn5 the calculation gives a contact hyperfine field of size 2.8 T.", "At Sn6 the calculation gives a contact hyperfine field of size 3.3 T.", "At Sn7 the calculation gives a contact hyperfine field of zero.", "At Sn8, a coarser mesh of k-points changes the quadrupole splitting by 0.07 mm/s.", "At Sn8 the calculation gives a contact hyperfine field of zero.", "By Löwdin's projections, Sn3's valence shell holds 1.43 s and 2.79 p electrons, of which the p orbital along the axis of Vzz holds 0.78 electrons, and the two across it 1.01 each on average; Sn4's valence shell holds 1.39 s and 2.83 p electrons, of which the p orbital along the axis of Vzz holds 0.79 electrons, and the two across it 1.02 each on average; Sn6's valence shell holds 1.38 s and 2.83 p electrons, of which the p orbital along the axis of Vzz holds 0.78 electrons, and the two across it 1.03 each on average. These counts move charge from anions to cations, so they compare only between sites with like neighbours, and to about 0.03 electron. In our tests such counts followed large changes of a gradient, but not always those of about 10%. In a few test crystals an s electron was worth about +3.6 mm/s of shift, and a p electron −0.4."]}, "run_times": {"this_property": ["r²SCAN single point with electric field gradients, 2 runs (26 atoms, spin-polarised): 69 s (80 k-points) and 1.8 min (144 k-points) on 16 vCPUs (AMD EPYC).", "r²SCAN single point (26 atoms, 128 k-points, spin-polarised): 3.1 min on 16 vCPUs (AMD EPYC).", "Together these used 96 vCPU-minutes."]}}